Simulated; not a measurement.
{"formula": "C15H12N4O2", "space_group": "P-1", "property": "effective masses", "method": {"name": "r²SCAN+rVV10 without spin–orbit coupling or phonons, as the bare bands' conductivity masses, averaged over each edge's carriers at 300 K", "program": "The DFT code and BoltzTraP2 26.3.1"}, "notes": ["A carrier's mass is the harmonic mean over directions.", "The distance to the next band is the least at one k-point, among the states within 0.1 eV of the edge.", "A density-of-states mass gives the effective density of states at 300 K, and can lie under the conductivity mass where a band isn't parabolic.", "Values are capped at 50 mₑ. A heavier mass is only rough, and the interpolation's noise can make it far too light.", "Coordinates of k are in the reciprocal axes of the conventional cell.", "The remaining notes are on the crystal's structure and ground state.", "In a crystal of molecules, the gap in r²SCAN+rVV10 was typically 35 to 45% narrower than by G₀W₀ in our tests."], "structure": {"cell": {"a": 6.923, "b": 9.415, "c": 9.834, "alpha": 82.93, "beta": 71.44, "gamma": 86.71}, "sites": [["C", "2i", 0.0146, 0.0277, 0.2856], ["C", "2i", 0.0308, 0.1262, 0.6962], ["C", "2i", 0.0188, 0.7774, 0.1978], ["C", "2i", 0.0597, 0.3567, 0.7327], ["C", "2i", 0.0618, 0.4931, 0.7744], ["C", "2i", 0.1556, 0.6023, 0.672], ["C", "2i", 0.2458, 0.4364, 0.4892], ["C", "2i", 0.2474, 0.5751, 0.5289], ["C", "2i", 0.356, 0.6611, 0.3991], ["C", "2i", 0.3812, 0.3115, 0.2614], ["C", "2i", 0.4085, 0.805, 0.3674], ["C", "2i", 0.4142, 0.5698, 0.2886], ["C", "2i", 0.4285, 0.2369, 0.8821], ["C", "2i", 0.4772, 0.3811, 0.8529], ["C", "2i", 0.4844, 0.145, 0.7736], ["H", "2i", 0.0079, 0.4907, 0.1137], ["H", "2i", 0.0336, 0.9303, 0.6102], ["H", "2i", 0.0614, 0.9139, 0.787], ["H", "2i", 0.1601, 0.7077, 0.7038], ["H", "2i", 0.1776, 0.0435, 0.2344], ["H", "2i", 0.2778, 0.3206, 0.1966], ["H", "2i", 0.3425, 0.1938, 0.9906], ["H", "2i", 0.3511, 0.2129, 0.3337], ["H", "2i", 0.3666, 0.8765, 0.4513], ["H", "2i", 0.4274, 0.4526, 0.9362], ["H", "2i", 0.4397, 0.0342, 0.8019], ["H", "2i", 0.4614, 0.6886, 0.8097], ["O", "2i", 0.137, 0.7108, 0.9719], ["O", "2i", 0.1944, 0.9273, 0.0048], ["N", "2i", 0.1341, 0.191, 0.5682], ["N", "2i", 0.1217, 0.8072, 0.0517], ["N", "2i", 0.1512, 0.3305, 0.5907], ["N", "2i", 0.3472, 0.4316, 0.3465]], "relaxed_in": "r²SCAN+rVV10", "starting_structure": "a measured one from the Crystallography Open Database"}, "values": {"electron_mass_mₑ": 12, "electron_masses_by_direction_mₑ": {"at 16° from the normal to the bc plane": 6.3, "at 16° from c": 13, "at 3° from the normal to the ac plane": "over 50"}, "electron_density_of_states_mass_mₑ": 8.6, "effective_density_of_conduction_states_at_300_K_per_cm3": 6.4e+20, "conduction_bottom_at": "zone-boundary point k = (0.5, 0.5, 0.5)", "distance_to_the_next_conduction_band_eV": 0.07, "hole_mass_mₑ": 14, "hole_masses_by_direction_mₑ": {"at 7° from [10−1]": 6.1, "at 14° from [101]": 23, "normal to the ac plane": "over 50"}, "hole_density_of_states_mass_mₑ": 10, "effective_density_of_valence_states_at_300_K_per_cm3": 8.5e+20, "valence_top_at": "zone-boundary point k = (0.5, 0.5, 0)", "distance_to_the_next_valence_band_eV": 0.03}, "ground_state": {"method": "r²SCAN+rVV10", "program": "dft", "energy_above_hull_meV_per_atom": 304, "magnetic_order": "none"}, "notes_on_the_results": {"notes": ["Electrons, whose edge lies at the zone-boundary point k = (0.5, 0.5, 0.5): 6.30 mₑ at 16° from the normal to the bc plane, 12.8 at 16° from c and 180 at 3° from the normal to the ac plane, with a harmonic mean of 12.4. Their density-of-states mass, with all bands and valleys, is 8.63 mₑ. At the edge's own wavevector, the next band lies 0.25 eV higher. Among the states within 0.1 eV of the edge, that vertical distance falls to about 0.07 eV.", "Holes, whose edge lies at the zone-boundary point k = (0.5, 0.5, 0): 6.10 mₑ at 7° from [10−1], 23.2 at 14° from [101] and 580 normal to the ac plane, with a harmonic mean of 14.4. Their density-of-states mass, with all bands and valleys, is 10.4 mₑ. At the edge's own wavevector, the next band lies 0.14 eV lower. Among the states within 0.1 eV of the edge, that vertical distance falls to about 0.03 eV.", "The remaining notes are on the crystal's structure and ground state.", "Its volume ends 7% smaller than in the measured structure from which it began. The calculation leaves out thermal and zero-point expansion."], "on_the_method": {"known_error": "We have no test on crystals of molecules or on bands as narrow as its electrons' and holes', whose masses depend strongly on the functional, and whose real carriers often hop as small polarons."}}, "run_times": {"this_property": ["r²SCAN+rVV10 single point with band energies, 5 runs (66 atoms, 18 k-points): from 9 s (bands at 1 k-point) to 96 s (bands at 320 k-points) on 16 vCPUs, summing to 4.3 min.", "BoltzTraP2, band interpolation and Boltzmann transport (66 atoms, 5 bands, 314 irreducible k-points): 4 s on 4 vCPUs (AMD EPYC).", "Together these used 69 vCPU-minutes."]}}